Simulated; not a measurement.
{"formula": "Sr2Zr7O16", "space_group": "R-3", "property": "shifts of the vibrations at Γ with pressure", "method": {"name": "harmonic modes at Γ, from force constants by perturbation theory in r²SCAN, in cells with 2% less and more volume, with the shape and atoms relaxed", "program": "The DFT code, with our own scripts for the modes and their slopes", "known_error": "In our tests on 14 insulators without moments, half of 62 measured slopes, all under 10 cm⁻¹ per GPa, were met within 0.4, and nine in ten within 1.1."}, "notes": ["A Grüneisen parameter is −d ln ν/d ln V, and a slope is that times the frequency over the bulk modulus, both at zero pressure and 0 K.", "In our tests, two codes' Grüneisen parameters differed by up to 0.15 for lines above 170 cm⁻¹, and mostly by up to 0.4 for those from 90 to 150, and none under 90 was compared. For a line near 90 cm⁻¹ that pressure softens fast, they were −5.9 and −4.4.", "Polar modes are taken at their transverse frequencies.", "The remaining notes are on the crystal's structure and ground state.", "The gap in r²SCAN is typically 20 to 30% too narrow, by our tests."], "values": {"highest_mode_slope_cm-1_per_GPa": 5.0, "highest_mode_gruneisen_parameter": 1.21, "least_gruneisen_parameter_of_modes_from_50_cm-1": 0.89, "modes": [{"frequency_cm-1": 107, "symmetry": "Eu", "allowed_in": "infrared", "gruneisen_parameter": 1.1, "slope_cm-1_per_GPa": 0.7, "kinetic_energy_and_motion": "Sr 58%, Zr 32%"}, {"frequency_cm-1": 128, "symmetry": "Eg", "allowed_in": "Raman", "gruneisen_parameter": 1.3, "slope_cm-1_per_GPa": 0.9, "kinetic_energy_and_motion": "Zr 89%"}, {"frequency_cm-1": 130, "symmetry": "Au", "allowed_in": "infrared", "gruneisen_parameter": 3.1, "slope_cm-1_per_GPa": 2.1, "kinetic_energy_and_motion": "Zr 67%, Sr 26%"}, {"frequency_cm-1": 136, "symmetry": "Ag", "allowed_in": "Raman", "gruneisen_parameter": 2.8, "slope_cm-1_per_GPa": 2.0, "kinetic_energy_and_motion": "Sr 85%"}, {"frequency_cm-1": 149, "symmetry": "Eg", "allowed_in": "Raman", "gruneisen_parameter": 1.5, "slope_cm-1_per_GPa": 1.2, "kinetic_energy_and_motion": "Sr 70%, Zr 28%"}, {"frequency_cm-1": 155, "symmetry": "Eu", "allowed_in": "infrared", "gruneisen_parameter": 1.8, "slope_cm-1_per_GPa": 1.5, "kinetic_energy_and_motion": "Zr 90%"}, {"frequency_cm-1": 181, "symmetry": "Ag", "allowed_in": "Raman", "gruneisen_parameter": 2.93, "slope_cm-1_per_GPa": 2.8, "kinetic_energy_and_motion": "Zr 82%"}, {"frequency_cm-1": 182, "symmetry": "Au", "allowed_in": "infrared", "gruneisen_parameter": 3.35, "slope_cm-1_per_GPa": 3.3, "kinetic_energy_and_motion": "Zr 42%, Sr 40%, O 18%"}, {"frequency_cm-1": 190, "symmetry": "Eu", "allowed_in": "infrared", "gruneisen_parameter": 1.75, "slope_cm-1_per_GPa": 1.8, "kinetic_energy_and_motion": "Zr 47%, O 34%, Sr 19%"}, {"frequency_cm-1": 190, "symmetry": "Eg", "allowed_in": "Raman", "gruneisen_parameter": 1.82, "slope_cm-1_per_GPa": 1.9, "kinetic_energy_and_motion": "Zr 58%, Sr 24%, O 18%"}, {"frequency_cm-1": 211, "symmetry": "Ag", "allowed_in": "Raman", "gruneisen_parameter": 1.42, "slope_cm-1_per_GPa": 1.6, "kinetic_energy_and_motion": "O 83%"}, {"frequency_cm-1": 216, "symmetry": "Au", "allowed_in": "infrared", "gruneisen_parameter": 2.03, "slope_cm-1_per_GPa": 2.3, "kinetic_energy_and_motion": "O 58%, Zr 31%"}, {"frequency_cm-1": 216, "symmetry": "Eg", "allowed_in": "Raman", "gruneisen_parameter": 2.85, "slope_cm-1_per_GPa": 3.3, "kinetic_energy_and_motion": "Zr 54%, O 42%"}, {"frequency_cm-1": 226, "symmetry": "Ag", "allowed_in": "Raman", "gruneisen_parameter": 1.54, "slope_cm-1_per_GPa": 1.9, "kinetic_energy_and_motion": "Zr 63%, O 36%"}, {"frequency_cm-1": 248, "symmetry": "Eu", "allowed_in": "infrared", "gruneisen_parameter": 1.4, "slope_cm-1_per_GPa": 1.9, "kinetic_energy_and_motion": "Zr 50%, O 48%"}, {"frequency_cm-1": 253, "symmetry": "Au", "allowed_in": "infrared", "gruneisen_parameter": 1.62, "slope_cm-1_per_GPa": 2.2, "kinetic_energy_and_motion": "Zr 62%, O 32%"}, {"frequency_cm-1": 277, "symmetry": "Ag", "allowed_in": "Raman", "gruneisen_parameter": 1.77, "slope_cm-1_per_GPa": 2.6, "kinetic_energy_and_motion": "Zr 66%, O 30%"}, {"frequency_cm-1": 278, "symmetry": "Au", "allowed_in": "infrared", "gruneisen_parameter": 1.33, "slope_cm-1_per_GPa": 2.0, "kinetic_energy_and_motion": "O 70%, Zr 30%"}, {"frequency_cm-1": 281, "symmetry": "Eu", "allowed_in": "infrared", "gruneisen_parameter": 1.71, "slope_cm-1_per_GPa": 2.6, "kinetic_energy_and_motion": "O 65%, Zr 34%"}, {"frequency_cm-1": 282, "symmetry": "Eg", "allowed_in": "Raman", "gruneisen_parameter": 1.28, "slope_cm-1_per_GPa": 1.9, "kinetic_energy_and_motion": "O 81%, Zr 18%"}, {"frequency_cm-1": 297, "symmetry": "Au", "allowed_in": "infrared", "gruneisen_parameter": 1.79, "slope_cm-1_per_GPa": 2.9, "kinetic_energy_and_motion": "O 64%, Zr 35%"}, {"frequency_cm-1": 302, "symmetry": "Eu", "allowed_in": "infrared", "gruneisen_parameter": 2.09, "slope_cm-1_per_GPa": 3.4, "kinetic_energy_and_motion": "O 84%, Zr 16%"}, {"frequency_cm-1": 309, "symmetry": "Eg", "allowed_in": "Raman", "gruneisen_parameter": 1.19, "slope_cm-1_per_GPa": 2.0, "kinetic_energy_and_motion": "O 77%, Zr 22%"}, {"frequency_cm-1": 313, "symmetry": "Ag", "allowed_in": "Raman", "gruneisen_parameter": 1.27, "slope_cm-1_per_GPa": 2.1, "kinetic_energy_and_motion": "O 87%"}, {"frequency_cm-1": 342, "symmetry": "Eu", "allowed_in": "infrared", "gruneisen_parameter": 1.64, "slope_cm-1_per_GPa": 3.0, "kinetic_energy_and_motion": "O 70%, Zr 30%"}, {"frequency_cm-1": 348, "symmetry": "Au", "allowed_in": "infrared", "gruneisen_parameter": 1.72, "slope_cm-1_per_GPa": 3.2, "kinetic_energy_and_motion": "O 64%, Zr 36%"}, {"frequency_cm-1": 375, "symmetry": "Eg", "allowed_in": "Raman", "gruneisen_parameter": 1.17, "slope_cm-1_per_GPa": 2.3, "kinetic_energy_and_motion": "O 93%"}, {"frequency_cm-1": 378, "symmetry": "Eu", "allowed_in": "infrared", "gruneisen_parameter": 1.67, "slope_cm-1_per_GPa": 3.4, "kinetic_energy_and_motion": "O 66%, Zr 34%; stretches Zr–O"}, {"frequency_cm-1": 381, "symmetry": "Ag", "allowed_in": "Raman", "gruneisen_parameter": 1.4, "slope_cm-1_per_GPa": 2.9, "kinetic_energy_and_motion": "O 99%"}, {"frequency_cm-1": 385, "symmetry": "Eg", "allowed_in": "Raman", "gruneisen_parameter": 1.32, "slope_cm-1_per_GPa": 2.7, "kinetic_energy_and_motion": "O 83%, Zr 17%; stretches Zr–O"}, {"frequency_cm-1": 387, "symmetry": "Au", "allowed_in": "infrared", "gruneisen_parameter": 1.28, "slope_cm-1_per_GPa": 2.6, "kinetic_energy_and_motion": "O 85%, Zr 15%; stretches Zr–O"}, {"frequency_cm-1": 416, "symmetry": "Ag", "allowed_in": "Raman", "gruneisen_parameter": 1.25, "slope_cm-1_per_GPa": 2.8, "kinetic_energy_and_motion": "O 73%, Zr 27%"}, {"frequency_cm-1": 434, "symmetry": "Eu", "allowed_in": "infrared", "gruneisen_parameter": 1.28, "slope_cm-1_per_GPa": 3.0, "kinetic_energy_and_motion": "O 97%; stretches Zr–O"}, {"frequency_cm-1": 452, "symmetry": "Au", "allowed_in": "infrared", "gruneisen_parameter": 1.33, "slope_cm-1_per_GPa": 3.2, "kinetic_energy_and_motion": "O 87%"}, {"frequency_cm-1": 459, "symmetry": "Eg", "allowed_in": "Raman", "gruneisen_parameter": 1.77, "slope_cm-1_per_GPa": 4.4, "kinetic_energy_and_motion": "O 97%; stretches Zr–O"}, {"frequency_cm-1": 463, "symmetry": "Au", "allowed_in": "infrared", "gruneisen_parameter": 1.14, "slope_cm-1_per_GPa": 2.8, "kinetic_energy_and_motion": "O 97%"}, {"frequency_cm-1": 463, "symmetry": "Ag", "allowed_in": "Raman", "gruneisen_parameter": 0.89, "slope_cm-1_per_GPa": 2.2, "kinetic_energy_and_motion": "O 99%; stretches Zr–O"}, {"frequency_cm-1": 507, "symmetry": "Au", "allowed_in": "infrared", "gruneisen_parameter": 1.32, "slope_cm-1_per_GPa": 3.6, "kinetic_energy_and_motion": "O 100%; stretches Zr–O"}, {"frequency_cm-1": 509, "symmetry": "Ag", "allowed_in": "Raman", "gruneisen_parameter": 0.97, "slope_cm-1_per_GPa": 2.6, "kinetic_energy_and_motion": "O 81%, Zr 19%"}, {"frequency_cm-1": 528, "symmetry": "Eu", "allowed_in": "infrared", "gruneisen_parameter": 1.74, "slope_cm-1_per_GPa": 4.9, "kinetic_energy_and_motion": "O 98%; stretches Zr–O"}, {"frequency_cm-1": 541, "symmetry": "Eg", "allowed_in": "Raman", "gruneisen_parameter": 1.9, "slope_cm-1_per_GPa": 5.5, "kinetic_energy_and_motion": "O 99%; stretches Zr–O"}, {"frequency_cm-1": 573, "symmetry": "Ag", "allowed_in": "Raman", "gruneisen_parameter": 1.36, "slope_cm-1_per_GPa": 4.2, "kinetic_energy_and_motion": "O 99%; stretches Zr–O"}, {"frequency_cm-1": 579, "symmetry": "Eu", "allowed_in": "infrared", "gruneisen_parameter": 1.37, "slope_cm-1_per_GPa": 4.2, "kinetic_energy_and_motion": "O 98%; stretches Zr–O"}, {"frequency_cm-1": 585, "symmetry": "Eg", "allowed_in": "Raman", "gruneisen_parameter": 1.39, "slope_cm-1_per_GPa": 4.3, "kinetic_energy_and_motion": "O 98%; stretches Zr–O"}, {"frequency_cm-1": 628, "symmetry": "Au", "allowed_in": "infrared", "gruneisen_parameter": 1.04, "slope_cm-1_per_GPa": 3.5, "kinetic_energy_and_motion": "O 93%; stretches Zr–O"}, {"frequency_cm-1": 699, "symmetry": "Eu", "allowed_in": "infrared", "gruneisen_parameter": 1.25, "slope_cm-1_per_GPa": 4.7, "kinetic_energy_and_motion": "O 99%; stretches Zr–O"}, {"frequency_cm-1": 713, "symmetry": "Eg", "allowed_in": "Raman", "gruneisen_parameter": 1.18, "slope_cm-1_per_GPa": 4.5, "kinetic_energy_and_motion": "O 100%; stretches Zr–O"}, {"frequency_cm-1": 774, "symmetry": "Ag", "allowed_in": "Raman", "gruneisen_parameter": 1.21, "slope_cm-1_per_GPa": 5.0, "kinetic_energy_and_motion": "O 95%; stretches Zr–O"}], "bulk_modulus_GPa": 187, "percent_change_of_axes_for_1_percent_of_volume": {"a": 0.35, "c": 0.31}}, "structure": {"cell": {"a": 6.417, "c": 26.833}, "sites": [["Sr", "6c", 0, 0, 0.3335], ["Zr", "3a", 0, 0, 0], ["Zr", "18f", 0.0015, 0.3715, 0.885], ["O", "6c", 0, 0, 0.2367], ["O", "6c", 0, 0, 0.4283], ["O", "18f", 0.0057, 0.2802, 0.9577], ["O", "18f", 0.0135, 0.2898, 0.1367]], "relaxed_in": "r²SCAN", "starting_structure": "a calculated one from the Materials Project"}, "ground_state": {"method": "r²SCAN", "program": "dft", "energy_above_hull_meV_per_atom": 0, "magnetic_order": "none"}, "notes_on_the_results": {"notes": ["A separate calculation of its harmonic spectrum, by frozen waves, found no imaginary mode at its own wavevectors."]}, "run_times": {"this_property": ["r²SCAN relaxation in a fixed cell, 5 runs (25 atoms, 196 k-points): from 20 s (2 steps) to 25 s (4 steps) on 16 vCPUs (AMD EPYC), summing to 1.9 min.", "r²SCAN DFPT Γ-point phonons with their ground state, 3 runs (25 atoms, 32 k-points): 37 s to 1.7 min each on 16 vCPUs, summing to 3.2 min.", "Together these used 81 vCPU-minutes."]}}